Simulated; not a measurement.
{"formula": "CsKAuH3", "space_group": "P6_3/mmc", "property": "Mössbauer parameters", "of": {"nucleus": "197Au"}, "method": {"name": "r²SCAN", "program": "dft", "known_error": "Those of linear gold(I) were 11 to 38% too small, and those of square-planar gold(III) up to 1.9 mm/s off, most of all where the measured one is near zero."}, "notes": ["Spin–orbit coupling is left out, which can move the gradients at and beside Au. In our tests it moved some heavy elements' by next to nothing, and Bi's in Bi₂Se₃ by over half.", "The remaining notes are on the crystal's structure and ground state.", "The gap in r²SCAN is typically 20 to 30% too narrow, by our tests."], "values": {"sites": {"Au": {"isomer_shift_mm_per_s": null, "quadrupole_splitting_mm_per_s": 10.07, "Vzz_1e21_V_per_m2": 95.0, "asymmetry": 0, "Vzz_axis": "along c"}}}, "structure": {"cell": {"a": 6.621, "c": 7.14}, "sites": [["Cs", "2c", "1/3", "2/3", 0.25], ["K", "2a", 0, 0, 0], ["Au", "2d", "1/3", "2/3", 0.75], ["H", "6h", 0.8174, 0.6348, 0.25]], "relaxed_in": "r²SCAN", "starting_structure": "a calculated one from the Alexandria database"}, "ground_state": {"method": "r²SCAN", "program": "dft", "energy_above_hull_meV_per_atom": 45, "magnetic_order": "none"}, "notes_on_the_results": {"notes": ["The parameters are for atoms at rest. Velocities are for the γ ray of 77.3 keV. The splitting has the sign of eQVzz, for the ground level's tabulated quadrupole moment Q of +547 mb (Stone, IAEA, INDC(NDS)-0833, 2021).", "At Au the isomer shift comes out as +2.25 mm/s.", "By Löwdin's projections in the DFT code, Au's d orbitals hold 9.67 electrons, and dxy + dx²−y² − (dxz + dyz)/2 − dz² is −0.03, with z along the axis of Vzz. These counts move charge from anions to cations, so they compare only between sites with like neighbours, and to about 0.03 electron. A positive imbalance makes Vzz more positive, but uneven p orbitals, which aren't counted, often outweigh it.", "The isomer shift is against a source in Pt, from the density at the nucleus by a straight line that is fitted to the measured shifts of 12 sites. It misses those by nearly a fifth of their range, so the shift isn't given as a value."]}, "run_times": {"this_property": ["r²SCAN single point with electric field gradients (12 atoms, 6×6×6 k-mesh): 10 s on 4 vCPUs (Intel Xeon).", "r²SCAN single point (12 atoms, 6×6×6 k-mesh): 25 s on 4 vCPUs (Intel Xeon).", "Together these used 2.3 vCPU-minutes."]}}